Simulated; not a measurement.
{"formula": "Cs2Na2TiTe4", "space_group": "C222", "property": "orbital make-up of the electronic states", "method": {"name": "r²SCAN+rVV10, with Löwdin's projections of the states", "program": "our DFT code", "known_error": "In our tests on 61 crystals, our DFT code and VASP agreed within 0.05 eV on a centre and 1 point on a share nine times in ten, but another choice of orbitals often changes a share by 10 to 60% of itself, and typically moves a centre by 0.1 eV, or by 0.3 for an early metal's d and 0.7 for a metal's p."}, "notes": ["Our DFT code projects the states on free atoms' orbitals, made orthogonal by Löwdin's method, and our own script averages over energy, so counts and shares are approximate.", "A shell's centre is the mean energy of the middle 80% of its filled states, over all its element's atoms, and its marks are the means around their 10% and 90% points. Its count includes its share of the bonds, so a formally empty shell has one too.", "Energies are from the valence-band top, and states are counted down to −17 eV. A shell may have gaps between its marks, so its centre is a mean and needn't be a level. Weight in a distant band can pull a mark far out, and the centre too.", "The shares of the highest filled and the lowest empty state are means over any states that are degenerate with them. Those within 0.3 eV can differ, since a flatter band nearby can outweigh that state.", "The rest of the states lies in shells that aren't named, such as most elements' outer s, or in no orbital, as between the atoms. Most metals' empty p shells aren't projected on, so their neighbours' counts and shares take in part of that weight.", "The empty d shell of Cs isn't projected on, so the other atoms' shares take in part of that weight.", "These states are calculated without spin–orbit coupling, which would split Cs 5p and Te 5p.", "The remaining notes are on the crystal's structure and ground state.", "The gap in r²SCAN+rVV10 is typically 20 to 30% too narrow, by our tests."], "structure": {"cell": {"a": 7.166, "b": 14.748, "c": 7.039}, "sites": [["Cs", "4k", 0.25, 0.25, 0.2695], ["Na", "2a", 0, 0, 0], ["Na", "2c", 0.5, 0, 0.5], ["Ti", "2b", 0, 0.5, 0], ["Te", "8l", 0.209, 0.3921, 0.7916]], "relaxed_in": "r²SCAN+rVV10", "starting_structure": "a calculated one, made by putting other elements into a structure from the Materials Project or the Crystallography Open Database and relaxing it with the learned potential PET-OMat"}, "values": {"filled_shells": {"Cs 5p": {"electrons_per_atom": 6.0, "centre_eV": -8.67, "lower_mark_eV": -8.8, "upper_mark_eV": -8.6}, "Ti 3d": {"electrons_per_atom": 2.7, "centre_eV": -1.59, "lower_mark_eV": -3.7, "upper_mark_eV": -1.2}, "Te 5s": {"electrons_per_atom": 1.8, "centre_eV": -10.05, "lower_mark_eV": -10.4, "upper_mark_eV": -9.4}, "Te 5p": {"electrons_per_atom": 4.9, "centre_eV": -1.48, "lower_mark_eV": -2.4, "upper_mark_eV": -0.5}}, "shares_within_0.3_eV_of_the_valence_band_top_percent": {"Te 5p": 96, "Ti 3d": 1, "the rest": 2}, "shares_within_0.3_eV_of_the_conduction_band_bottom_percent": {"Ti 3d": 76, "Te 5p": 16, "the rest": 7}, "shares_of_the_highest_filled_state_percent": {"Te 5p": 99, "the rest": 1}, "shares_of_the_lowest_empty_state_percent": {"Ti 3d": 81, "Te 5p": 11, "the rest": 8}}, "ground_state": {"method": "r²SCAN+rVV10", "program": "our DFT code", "energy_above_hull_meV_per_atom": 13, "magnetic_order": "none"}, "notes_on_the_results": {"notes": ["The highest energy at which Cs 5p holds most of the states is −8.52 eV, and the next band begins 5.60 eV above that."]}, "run_times": {"this_property": ["Our DFT code, r²SCAN+rVV10 single point with density of states (9 atoms, 4×4×4 k-mesh, 648-point k-mesh for the density of states): 70 s on 16 vCPUs (Intel Xeon)."]}}